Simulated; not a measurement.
{"formula": "HfZnGa", "space_group": "P6_3/mmc", "property": "plasma frequency and Fermi velocity", "method": {"name": "r²SCAN", "program": "The DFT code and BoltzTraP2 26.3.1", "known_error": "In our tests on 28 metals, its plasma frequencies missed the measured ones by 13% in the median and were mostly too high, most of all in the magnets Fe and FeSn, at 1.7 and 2.6 times the measured."}, "notes": ["BoltzTraP2 interpolated the bands from 416 irreducible k-points. The sums over the Fermi surface are at 300 K, without spin–orbit coupling. The plasma frequency is Drude's, unscreened. All electrons are taken to have one mean free path λ, which isn't calculated. Correlations that make electrons heavier are left out."], "structure": {"cell": {"a": 4.258, "c": 6.327}, "sites": [["Hf", "2a", 0, 0, 0], ["Zn", "2c", "1/3", "2/3", 0.25], ["Ga", "2d", "1/3", "2/3", 0.75]], "relaxed_in": "r²SCAN", "starting_structure": "a calculated one from the Alexandria database"}, "values": {"plasma_frequency_eV": 4.4, "rms_fermi_velocity_1e5_m_per_s": 6.17, "resistivity_times_mean_free_path_1e-16_ohm_m2": 17.0, "lowest_plasma_frequency_eV": 3.38, "highest_plasma_frequency_eV": 5.94, "resistivity_times_mean_free_path_along_best_axis_1e-16_ohm_m2": 10.6, "resistivity_times_mean_free_path_along_worst_axis_1e-16_ohm_m2": 24.4}, "ground_state": {"method": "r²SCAN", "program": "dft", "energy_above_hull_meV_per_atom": 17, "magnetic_order": "none"}, "notes_on_the_results": {"notes": ["The plasma frequency is 3.38 eV in the ab plane and 5.94 along c, with a root mean square of 4.40. On their own k-mesh, these sums have 0.32 states per eV and atom at the Fermi level.", "The resistivity times λ is 24.4 × 10⁻¹⁶ Ω m² in the ab plane and 10.6 along c, with a harmonic mean of 17.0."]}, "run_times": {"this_property": ["r²SCAN single point with band energies, 4 runs (6 atoms, 567 k-points): from 12 s (bands at 80 k-points) to 24 s (bands at 320 k-points) on 4 vCPUs, summing to 73 s.", "r²SCAN single point with band energies (6 atoms, 567 k-points, bands at 416 k-points): 20 s on 16 vCPUs (Intel Xeon).", "BoltzTraP2, band interpolation and Boltzmann transport, 3 runs (6 atoms): from 4 s (5 bands, 180 irreducible k-points) to 6 s (5 bands, 416 irreducible k-points) on 4 vCPUs (AMD EPYC), summing to 15 s.", "Together these used 11 vCPU-minutes."]}}